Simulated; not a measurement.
{"formula": "SrAlF5", "space_group": "P2_1/c", "property": "point defect", "of": {"defect": "Al vacancy", "site": ["Al", "4e", 0.3052, 0.6962, 0.3133]}, "method": {"name": "r²SCAN supercell at one k-point, searched from several starting structures in PBEsol, corrected for its size, and set against HSE06's band edges", "program": "VASP 6.6.1, with our DFT code for the band edges and the permittivity, and pydefect 0.10.1 for the correction"}, "notes": ["Only the nearest neighbours are listed, so longer bonds may be left out.", "The remaining notes are on the crystal's structure and ground state.", "The gap of a halide in r²SCAN is typically 25 to 35% too narrow, by our tests."], "caution": "Some of these results are doubtful; see the notes after them.", "values": {"stable_charges": null, "transition_levels": null, "formation_energy_with_fermi_level_at_valence_band_top_eV": null, "formation_energy_with_fermi_level_in_mid_gap_eV": null}, "structure": {"cell": {"a": 8.93, "b": 7.446, "c": 13.425, "beta": 127.51}, "sites": [["Sr", "4e", 0.1752, 0.2183, 0.3595], ["Sr", "4e", 0.2642, 0.7202, 0.5395], ["Al", "4e", 0.2961, 0.206, 0.6641], ["Al", "4e", 0.3052, 0.6962, 0.3133], ["F", "4e", 0.0747, 0.2142, 0.6367], ["F", "4e", 0.1179, 0.7303, 0.1507], ["F", "4e", 0.1517, 0.5616, 0.3314], ["F", "4e", 0.2226, 0.611, 0.8489], ["F", "4e", 0.2295, 0.0511, 0.5428], ["F", "4e", 0.2392, 0.1111, 0.0604], ["F", "4e", 0.3704, 0.0122, 0.7757], ["F", "4e", 0.3978, 0.1628, 0.3023], ["F", "4e", 0.458, 0.6901, 0.7865], ["F", "4e", 0.4906, 0.6811, 0.4766]], "relaxed_in": "r²SCAN", "starting_structure": "a measured one from the Crystallography Open Database"}, "ground_state": {"method": "r²SCAN", "program": "our DFT code", "energy_above_hull_meV_per_atom": 0, "magnetic_order": "none"}, "notes_on_the_results": {"notes": ["Charges from +3 to −3 were calculated, in a supercell of 112 atoms whose images lie 11.6 Å apart. There, at one mean-value k-point, away from Γ, VASP relaxed 63 defect structures with PBEsol, and then, with r²SCAN, the best at each charge that the defect held. A relaxation stops, often at its first step in the second functional, once it is predicted to gain under 4 meV more in the first or 8 meV in the second, and that gain is counted. One that runs out of steps may have up to 50 meV left. The size correction (after Kumagai and Oba) uses a static permittivity of 6.6 to 7.2 by axis. Of two sites it is on the one that is lowest at a charge of −3, by 0.47 eV in PBEsol. Its other charges were started only there, and on another site its levels may differ.", "The band edges are HSE06's, by our DFT code, 9.8 eV apart. Aligned by the mean electrostatic potential, HSE06's valence-band top lies 1.12 eV below r²SCAN's, and its conduction-band bottom 0.26 eV above r²SCAN's, whose gap is 8.44 eV with the supercell's settings. Unless it is said below, a deep level stays put while those edges move, so its depth changes by that edge's shift.", "The defect's levels aren't settled, since at a charge of +3 and +2 a run didn't finish or didn't settle.", "The study goes on without counting those runs of the defect, so none of the numbers below is settled. That leaves no calculated state at a charge of +2, though one there may be stable. It may lie far lower, so any formation energy below may be far too high, and any charge beyond those that were calculated is a guess. As the Fermi level rises through the gap, the defect's charge goes from +1 to 0, then −1, then −2, then −3. (+1/0) lies 1.18 eV above the valence-band top and 8.64 eV below the conduction-band bottom. (0/−1) lies 2.27 eV above the valence-band top and 7.55 eV below the conduction-band bottom. (−1/−2) lies 3.36 eV above the valence-band top and 6.45 eV below the conduction-band bottom. (−2/−3) lies 4.03 eV above the valence-band top and 5.79 eV below the conduction-band bottom.", "At a charge of −3, its 6 nearest F (at first 1.77 to 1.83 Å away) move by 0.1 to 0.6 Å outwards. At a charge of −2, with one unpaired electron and 97% of the atoms' spin on two F, its 6 nearest F (at first 1.77 to 1.83 Å away) move by 0.1 to 0.6 Å outwards. At a charge of −1, one F atom nearby moves 2.0 Å, and then has 1 F at 1.72 Å, and two F have formed a bond of 1.69 Å. At a charge of 0, with one unpaired electron and 82% of the atoms' spin on two F, one F atom nearby moves 2.0 Å, and then has 1 F at 1.71 Å, and two F have formed a bond of 1.69 Å. At a charge of +1, one F atom nearby moves 2.4 Å, and then has 1 F at 1.66 Å, while 2 other F atoms move 1.3 to 1.6 Å, and 4 atoms have between them formed 2 F–F bonds of 1.46 to 1.66 Å.", "Formation energy, not settled: −0.13 eV with the Fermi level in mid-gap (3.76 eV at the valence-band top and −14.85 eV at the conduction-band bottom), under the conditions of growth that favour the defect most, with a chemical potential, counted from the element at 0 K, of −12.40 eV for Al, in equilibrium with F₂ gas at 1000 K and 1 bar and solid Sr₅Al₂F₁₆ from the Materials Project. Under the conditions that favour it least, it costs 12.40 eV more. Where the energy is below zero, the defect would form until it had moved the Fermi level.", "At a charge of −2 the defect can capture an electron from the conduction-band bottom, which frees 5.79 eV. Its luminescence isn't settled, since its levels aren't, so these numbers are only for information. The atoms then move, by 4.8 amu^½ Å in mass-weighted distance, and give 2.85 eV to phonons, so the emission peaks at 2.93 eV. Of that relaxation, 0.55 eV is the correction for the cell's size, mostly for the ions' polarisation beyond it. The motion and its forces are only those within the cell. By the forces that set off that motion, the phonons' mean energy is 54 meV, and so the Huang–Rhys factor is 53. That makes the band 0.92 eV wide at half its height in the cold, and 1.05 eV at 300 K. The two states' parabolas cross 0.75 eV up, which is the classical barrier to capture without light. Any error in HSE06's gap passes into these energies.", "At a charge of +3, +1 and −1 at least one starting structure didn't settle, or rearranged the whole cell, and is left out. At a charge of −1 or above, the vacancy's holes can bond the anions around it in many ways. So further starting structures brought those anions together, or moved one towards the empty site. The most promising new structures, if any, were also relaxed in r²SCAN, and count where it finds them clearly lower. A still lower one isn't ruled out."], "on_the_method": {"known_error": "This sort of defect wasn't checked systematically, but donors' levels deeper than 0.1 eV were 0.4 eV from measured ones on average, and anion vacancies' 0.6 eV; formation energies were 0.5 eV off for Schottky and Frenkel pairs, nearly all in halides, and a like calculation of neutral oxygen vacancies was 0.8 eV off."}}, "run_times": {"this_property": ["Our DFT code, r²SCAN single point (56 atoms, 18 k-points): 13 s on 16 vCPUs (Intel Xeon).", "Our DFT code, HSE06 single point with band energies (56 atoms, 8 k-points, bands at 2 k-points): 1.7 min on 32 vCPUs (AMD EPYC).", "Our DFT code, r²SCAN single point with band energies (56 atoms, 36 k-points, bands at 4 k-points): 33 s on 16 vCPUs (Intel Xeon).", "Our DFT code, r²SCAN DFPT Γ-point phonons, permittivity and Born charges with their ground state (56 atoms, 18 k-points, further k-points of its own for the field's response): 5.7 min on 16 vCPUs (Intel Xeon).", "pydefect, finite-size charge corrections, 61 runs: 2 to 4 s each on 4 vCPUs, summing to 2.7 min.", "Its runs, timed or not, include those on the perfect crystal, and any on an element, but not those behind its hull of competing phases."]}}